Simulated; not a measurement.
{"formula": "Rb3Ag2PdBr9", "space_group": "P-3m1", "property": "plasma frequency and Fermi velocity", "method": {"name": "r²SCAN+rVV10", "program": "The DFT code and BoltzTraP2 26.3.1", "known_error": "In our tests on 28 metals, its plasma frequencies missed the measured ones by 13% in the median and were mostly too high, most of all in the magnets Fe and FeSn, at 1.7 and 2.6 times the measured."}, "notes": ["BoltzTraP2 interpolated the bands from 156 irreducible k-points. The sums over the Fermi surface are at 300 K, without spin–orbit coupling. The plasma frequency is Drude's, unscreened. All electrons are taken to have one mean free path λ, which isn't calculated. Correlations that make electrons heavier are left out."], "caution": "The crystal's structure or ground state is in some doubt; see the notes after the results.", "values": {"plasma_frequency_eV": 1.82, "rms_fermi_velocity_1e5_m_per_s": 3.95, "resistivity_times_mean_free_path_1e-16_ohm_m2": 60.4, "lowest_plasma_frequency_eV": 1.8, "highest_plasma_frequency_eV": 1.87, "resistivity_times_mean_free_path_along_best_axis_1e-16_ohm_m2": 56.4, "resistivity_times_mean_free_path_along_worst_axis_1e-16_ohm_m2": 62.6}, "structure": {"cell": {"a": 7.494, "c": 9.128}, "sites": [["Rb", "1a", 0, 0, 0], ["Rb", "2d", "1/3", "2/3", 0.3243], ["Ag", "2d", "1/3", "2/3", 0.8285], ["Pd", "1b", 0, 0, 0.5], ["Br", "3e", 0.5, 0, 0], ["Br", "6i", 0.1609, 0.8391, 0.66]], "relaxed_in": "r²SCAN+rVV10", "starting_structure": "a calculated one from the Alexandria database"}, "ground_state": {"method": "r²SCAN+rVV10", "program": "dft", "energy_above_hull_meV_per_atom": 8, "magnetic_order": "none"}, "notes_on_the_results": {"notes": ["The plasma frequency is 1.80 eV in the ab plane and 1.87 along c, with a root mean square of 1.82. On their own k-mesh, these sums have 0.24 states per eV and atom at the Fermi level.", "The resistivity times λ is 62.6 × 10⁻¹⁶ Ω m² in the ab plane and 56.4 along c, with a harmonic mean of 60.4.", "The remaining notes are on the crystal's structure and ground state.", "In our runs, under 1% of the halogen-rich crystals that began from a measured structure were metals without moments. So the real crystal may distort, split its valences or take moments, and have a gap, though HSE06 seldom opened one in such a metal's own structure."]}, "run_times": {"this_property": ["r²SCAN+rVV10 single point with band energies, 5 runs (15 atoms, 135 k-points): from 5 s (bands at 31 k-points) to 33 s (bands at 320 k-points) on 16 vCPUs, summing to 92 s.", "BoltzTraP2, band interpolation and Boltzmann transport, 3 runs (15 atoms, 4 bands): from 2 s (31 irreducible k-points) to 3 s (156 irreducible k-points) on 4 vCPUs (AMD EPYC), summing to 7 s.", "Together these used 25 vCPU-minutes."]}}